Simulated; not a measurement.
{"material": "amorphous SiO₂/largely crystalline HfO₂ with an oxide layer of Hg, at 10.9×10¹⁴ cations/cm²", "family": "thinner and thicker dipole layers between amorphous silica and largely crystalline hafnia", "design": {"dopant": "Hg", "codopant": null, "share": 50, "cations": 12}, "added_cations_1e14_per_cm2": {"Hg": 10.88}, "method": "Learned potentials made this structure. NEP89 quenched the two films, and PET-MAD relaxed them, and then, with every mass set to 25 u, melted the middle of the stack at 5000 K, held it at 3200 K for 4.5 ps, cooled it to 1400 K in 9 ps and then to 100 K, and relaxed it. r²SCAN at 500 eV (PAW, Γ point, dipole correction) then relaxed it for up to 12 steps, towards 0.12 eV/Å. Atoms tagged 0 stayed where the potentials put them, and those tagged 2 moved as one body. The undoped stacks' and crystalline oxides' values were calculated beforehand in the DFT code, with the same PAW files. A threshold shift is the vacuum step of a blank, which is the same stack with a layer of HfO₂, less this stack's. The blank's layer has as many cations as this one. What HSE06 adds to the blank is taken from a blank with eight. No cell was tested for whether bonds still join the silica to the hafnia.", "check_against_measurements": "At this dose the method failed its check. With La, Al and Y, mean shifts from the blank were 0.37 V off, where predicting no shift gives 0.29, though the three came out in the measured order. From the stack with no layer, which wasn't the check's zero, they were 0.20 V off. The measured values were interpolated or scaled from other doses, and the other elements and quantities are unchecked at this one. No measured shift was compared for Hg.", "limits": "There is no silicon channel, gate metal or fixed charge, and the layer was put at the interface by hand. The potentials have no explicit long-range electrostatics. PET-MAD's energies favour large dipoles more than r²SCAN's do, so it probably exaggerates differences between layers. The slab's free faces can set its gap. The melt's height is fixed by an assumed volume for each oxide, which the added thickness mostly repeats.", "note": "This is one small glass. Its step scatters from glass to glass by 0.6 to 1.2 V, depending on the layer, so only the mean of many is a prediction. A state's shares are as the DFT code divides it among the atoms, and another division would give other shares.", "zero_of_the_shifts": "The blank only adds HfO₂ to HfO₂, which should shift nothing, yet its vacuum step lies 0.41 ± 0.05 V from that of the stack with no layer, for an unknown cause. So the zero of these shifts is unsure by about that much, and those from the blank were mostly more negative than the measured ones.", "r2SCAN": {"vacuum_step_hafnia_less_silica_eV": 0.244, "slab_gap_eV": 2.241, "highest_filled_state_shares": {"Si": 0.0, "O": 0.95, "Hf": 0.05, "Hg": 0.0}, "lowest_empty_state_shares": {"Si": 0.02, "O": 0.52, "Hf": 0.02, "Hg": 0.45}, "threshold_shift_V": -0.984, "largest_force_left_eV_per_angstrom": 0.225, "dopants": {"Hg": {"effective_coordination_number": 2.25, "oxygen_bond_angstrom": 2.1, "share_of_its_oxygens_on_Si": 0.43, "share_of_its_oxygens_on_Hf": 0.43}}, "Si_O_Si_bridges": 43, "oxygens_on_one_Si": 10, "O_O_bonds": 1}, "structure_from_the_learned_potentials": {"cell_angstrom": [10.5, 10.5, 31.0], "elements": "Si O O Si Si Si Si O O Si Si O Si O O O O O O Si O O Si O O O O Si O Si O Si O O O O O O Si O O O Si O Si O Si Si O Si O Si Si O O Si O O O O O O O Si O Si O O O O O O O O O O Hf O O O O O O Hf Hf O Hf Hf Hf Hf O Hf O O Hf Hf Hf O O O O O O Hf Hf O O O O O O O Hf O O Hf O O O O O Hf O Hf O O O O O O O Hf O Hf O Hf Hf O O O Hf O Hf Hf O Hg O O Hg O O O Hg Hg O O O Hg O Hg Hg Hg Hg Hg Hg Hg O O", "tags": "111001111100101010001101100110101000101010111000011100101001101101110101111211211211111112111211211121221121112122111221211122121221121121112211111111111111111111111111", "positions_angstrom": [[0.118, 3.224, 12.423], [7.447, 4.896, 12.933], [1.498, 8.898, 10.309], [3.596, 3.694, 6.424], [5.059, 10.08, 8.244], [7.467, 3.429, 12.261], [4.99, 5.699, 15.074], [8.998, 2.806, 12.397], [0.314, 4.51, 11.434], [3.894, 8.223, 16.149], [6.963, 6.134, 8.012], [6.933, 4.547, 8.302], [10.437, 9.367, 10.615], [4.485, 0.013, 5.034], [6.313, 2.631, 13.091], [4.47, 0.942, 7.548], [1.125, 2.109, 11.81], [0.477, 1.61, 7.691], [4.698, 9.013, 7.096], [1.615, 8.083, 6.883], [0.11, 7.038, 15.764], [10.478, 6.039, 9.093], [4.222, 6.594, 6.377], [9.256, 3.798, 9.508], [7.006, 7.392, 11.91], [10.227, 4.294, 7.033], [6.672, 10.283, 8.411], [3.023, 9.39, 10.69], [4.707, 1.945, 15.075], [5.058, 1.201, 6.031], [7.017, 3.322, 10.69], [3.952, 9.093, 5.633], [10.099, 0.036, 9.544], [4.401, 7.62, 5.096], [2.312, 8.982, 5.674], [0.42, 6.954, 6.811], [3.625, 6.699, 15.255], [8.428, 6.353, 7.309], [3.043, 3.876, 9.322], [5.656, 6.439, 7.12], [10.394, 9.773, 12.18], [4.059, 3.789, 7.972], [2.713, 1.868, 11.54], [3.626, 2.481, 12.734], [7.711, 3.452, 9.221], [4.502, 2.638, 5.58], [7.608, 0.792, 7.512], [0.862, 3.185, 7.508], [8.03, 2.126, 8.383], [7.964, 7.258, 10.593], [6.066, 6.637, 14.261], [9.919, 5.05, 10.226], [9.959, 5.845, 7.55], [2.048, 3.235, 6.408], [9.158, 8.336, 10.399], [10.395, 0.1, 7.945], [6.987, 7.116, 9.311], [1.39, 3.783, 8.935], [3.802, 5.15, 5.776], [4.144, 9.689, 9.525], [2.921, 0.269, 11.536], [8.996, 0.065, 7.083], [8.704, 5.861, 10.898], [4.831, 2.874, 13.748], [0.916, 9.347, 7.684], [7.389, 6.484, 13.285], [3.247, 2.473, 10.15], [3.626, 8.236, 11.646], [6.688, 1.162, 6.196], [3.373, 5.161, 10.199], [2.917, 7.122, 7.292], [7.804, 5.503, 16.464], [0.968, 0.427, 14.951], [1.443, 0.792, 21.81], [4.145, 9.354, 15.034], [6.91, 0.267, 25.966], [9.353, 7.306, 20.121], [9.308, 7.637, 22.219], [8.84, 6.043, 24.326], [6.669, 0.036, 17.536], [9.638, 3.008, 20.877], [10.104, 4.003, 23.585], [2.543, 8.43, 16.992], [7.383, 10.059, 21.307], [7.872, 3.7, 20.156], [1.684, 3.425, 21.293], [2.3, 6.406, 20.883], [6.03, 5.952, 21.191], [0.23, 2.321, 22.473], [5.438, 5.843, 24.836], [6.453, 3.933, 21.597], [5.813, 2.296, 22.81], [8.377, 1.551, 15.919], [3.751, 9.434, 24.794], [1.476, 8.844, 18.836], [10.452, 5.948, 23.072], [7.777, 7.621, 23.62], [3.975, 5.316, 21.314], [8.372, 8.984, 19.92], [4.068, 2.457, 21.719], [6.822, 4.844, 25.81], [5.267, 5.209, 16.569], [0.542, 7.544, 24.09], [5.67, 9.886, 24.776], [9.635, 6.001, 17.233], [2.22, 5.12, 19.211], [7.584, 2.71, 23.876], [6.397, 6.082, 23.152], [1.403, 2.165, 19.035], [3.349, 7.745, 22.196], [2.162, 2.506, 23.711], [6.856, 1.611, 20.894], [2.914, 0.578, 23.538], [6.236, 7.914, 24.946], [7.424, 2.558, 18.554], [4.269, 8.9, 20.632], [0.601, 4.465, 17.075], [6.556, 0.299, 23.159], [4.796, 4.13, 23.813], [0.207, 9.997, 17.848], [3.684, 6.575, 25.338], [3.113, 3.978, 22.801], [0.243, 7.148, 18.573], [6.348, 6.53, 17.942], [8.719, 9.3, 24.237], [10.063, 0.835, 23.681], [9.245, 0.109, 21.601], [9.075, 2.43, 25.915], [6.21, 4.884, 19.162], [2.011, 5.669, 23.303], [4.631, 1.321, 24.362], [0.62, 3.888, 19.482], [5.795, 10.005, 19.943], [8.352, 0.959, 24.796], [0.333, 5.774, 21.03], [10.408, 9.436, 22.787], [8.476, 4.086, 25.011], [6.564, 8.322, 22.043], [2.944, 10.135, 19.518], [3.913, 10.393, 21.941], [2.634, 7.702, 24.094], [1.629, 9.633, 23.842], [6.0, 1.263, 19.017], [2.725, 1.487, 20.364], [8.727, 7.149, 13.807], [7.707, 3.468, 16.384], [5.24, 7.909, 16.967], [8.031, 5.814, 20.764], [2.874, 1.003, 15.163], [0.6, 3.655, 13.895], [8.222, 7.14, 18.243], [9.312, 4.586, 18.795], [8.729, 10.278, 17.815], [5.1, 9.028, 12.79], [5.566, 7.297, 19.732], [0.715, 8.485, 20.764], [4.6, 4.457, 14.098], [4.131, 4.28, 18.895], [3.034, 7.628, 19.556], [10.12, 2.355, 15.194], [0.539, 9.025, 15.521], [2.106, 5.52, 16.243], [0.38, 6.74, 13.372], [8.558, 9.896, 12.936], [6.383, 10.48, 15.533], [2.363, 6.115, 11.796], [6.657, 10.177, 13.501], [4.226, 2.053, 18.912]]}, "structure_after_r2SCAN": {"cell_angstrom": [10.5, 10.5, 31.0], "elements": "Si O O Si Si Si Si O O Si Si O Si O O O O O O Si O O Si O O O O Si O Si O Si O O O O O O Si O O O Si O Si O Si Si O Si O Si Si O O Si O O O O O O O Si O Si O O O O O O O O O O Hf O O O O O O Hf Hf O Hf Hf Hf Hf O Hf O O Hf Hf Hf O O O O O O Hf Hf O O O O O O O Hf O O Hf O O O O O Hf O Hf O O O O O O O Hf O Hf O Hf Hf O O O Hf O Hf Hf O Hg O O Hg O O O Hg Hg O O O Hg O Hg Hg Hg Hg Hg Hg Hg O O", "tags": "111001111100101010001101100110101000101010111000011100101001101101110101111211211211111112111211211121221121112122111221211122121221121121112211111111111111111111111111", "positions_angstrom": [[0.206, 3.198, 12.388], [7.595, 4.826, 12.968], [1.561, 8.977, 10.378], [3.596, 3.694, 6.424], [5.059, 10.08, 8.244], [7.572, 3.383, 12.253], [5.351, 5.551, 15.295], [9.102, 2.753, 12.334], [0.402, 4.49, 11.411], [4.278, 8.084, 16.407], [6.963, 6.134, 8.012], [6.933, 4.547, 8.302], [10.478, 9.394, 10.644], [4.485, 0.013, 5.034], [6.456, 2.551, 13.095], [4.47, 0.942, 7.548], [1.255, 2.096, 11.84], [0.477, 1.61, 7.691], [4.698, 9.013, 7.096], [1.615, 8.083, 6.883], [0.414, 6.968, 16.013], [10.5, 6.042, 9.083], [4.222, 6.594, 6.377], [9.277, 3.805, 9.495], [7.148, 7.348, 12.02], [10.227, 4.294, 7.033], [6.672, 10.283, 8.411], [3.103, 9.424, 10.76], [4.867, 1.737, 15.024], [5.058, 1.201, 6.031], [7.066, 3.322, 10.699], [3.952, 9.093, 5.633], [10.106, 0.029, 9.545], [4.401, 7.62, 5.096], [2.312, 8.982, 5.674], [0.42, 6.954, 6.811], [4.001, 6.554, 15.56], [8.428, 6.353, 7.309], [3.054, 3.886, 9.322], [5.656, 6.439, 7.12], [10.42, 9.856, 12.191], [4.059, 3.789, 7.972], [2.851, 1.902, 11.584], [3.758, 2.574, 12.759], [7.73, 3.459, 9.215], [4.502, 2.638, 5.58], [7.608, 0.792, 7.512], [0.862, 3.185, 7.508], [8.03, 2.126, 8.383], [8.037, 7.227, 10.64], [6.352, 6.52, 14.44], [9.985, 5.032, 10.217], [9.959, 5.845, 7.55], [2.048, 3.235, 6.408], [9.22, 8.325, 10.451], [10.395, 0.1, 7.945], [7.039, 7.072, 9.363], [1.39, 3.783, 8.935], [3.802, 5.15, 5.776], [4.176, 9.687, 9.543], [3.093, 0.308, 11.614], [8.996, 0.065, 7.083], [8.793, 5.839, 10.933], [4.996, 2.788, 13.798], [0.916, 9.347, 7.684], [7.594, 6.41, 13.357], [3.307, 2.501, 10.165], [3.701, 8.27, 11.725], [6.688, 1.162, 6.196], [3.386, 5.185, 10.173], [2.917, 7.122, 7.292], [8.229, 5.54, 16.88], [1.11, 0.349, 15.204], [1.959, 0.592, 22.06], [4.477, 9.211, 15.282], [7.424, 0.047, 26.225], [9.927, 7.006, 20.477], [9.837, 7.386, 22.52], [9.354, 5.824, 24.584], [7.148, -0.027, 17.721], [10.142, 2.774, 21.174], [10.618, 3.783, 23.843], [2.931, 8.303, 17.262], [7.654, 9.866, 21.618], [8.406, 3.561, 20.458], [2.192, 3.232, 21.544], [2.772, 6.243, 21.122], [6.478, 5.749, 21.47], [0.822, 2.156, 22.789], [5.952, 5.624, 25.094], [6.917, 3.739, 21.827], [6.299, 2.131, 23.093], [8.569, 1.568, 16.087], [4.264, 9.215, 25.052], [1.952, 8.697, 19.06], [10.967, 5.706, 23.355], [8.29, 7.402, 23.878], [4.449, 5.109, 21.57], [9.285, 9.133, 20.479], [4.551, 2.218, 22.02], [7.336, 4.625, 26.068], [5.745, 5.057, 16.769], [1.056, 7.325, 24.348], [6.184, 9.666, 25.034], [10.083, 5.957, 17.549], [2.707, 4.92, 19.47], [8.098, 2.49, 24.135], [6.907, 5.876, 23.415], [1.88, 2.009, 19.264], [3.875, 7.521, 22.445], [2.676, 2.287, 23.969], [7.319, 1.384, 21.187], [3.428, 0.359, 23.797], [6.75, 7.694, 25.204], [7.912, 2.432, 18.857], [4.707, 8.713, 20.861], [0.973, 4.402, 17.339], [7.069, 0.079, 23.417], [5.31, 3.911, 24.071], [0.598, 9.837, 18.213], [4.197, 6.355, 25.596], [3.635, 3.788, 23.051], [0.755, 6.991, 18.891], [6.823, 6.484, 18.24], [9.232, 9.081, 24.496], [10.576, 0.615, 23.94], [9.741, -0.482, 21.59], [9.589, 2.211, 26.174], [6.723, 4.789, 19.397], [2.525, 5.45, 23.562], [5.144, 1.101, 24.621], [1.1, 3.72, 19.745], [6.317, 9.768, 20.129], [8.866, 0.74, 25.055], [0.806, 5.534, 21.294], [10.958, 9.115, 23.162], [8.99, 3.866, 25.269], [7.084, 8.095, 22.286], [3.396, 9.976, 19.809], [4.517, 10.135, 22.25], [3.147, 7.483, 24.352], [2.143, 9.414, 24.1], [6.506, 1.118, 19.283], [3.198, 1.358, 20.592], [8.954, 7.02, 13.889], [7.97, 3.49, 16.697], [5.629, 7.787, 17.24], [8.52, 5.627, 21.138], [3.024, 0.886, 15.21], [0.652, 3.624, 13.88], [8.681, 7.167, 18.747], [9.786, 4.55, 19.159], [9.202, 10.293, 17.921], [5.16, 8.989, 12.939], [6.017, 7.145, 20.046], [1.296, 8.163, 21.137], [4.867, 4.33, 14.336], [4.652, 4.197, 19.084], [3.491, 7.449, 19.783], [10.14, 2.373, 15.129], [0.812, 8.923, 15.687], [2.488, 5.416, 16.504], [0.569, 6.637, 13.509], [8.606, 9.896, 12.984], [6.652, 10.358, 15.748], [2.511, 6.064, 11.876], [6.756, 10.047, 13.703], [4.748, 1.917, 19.227]]}, "run_times": ["melt and quench of 2 cells with the learned potential PET-MAD, 64 runs (168 atoms): 2,185 to 7,542 s each on 4 vCPUs (AMD EPYC, Intel Xeon).", "r²SCAN relaxation, 117 runs (168 atoms): 182 to 1,627 s each on 16 vCPUs (AMD EPYC, Intel Xeon).", "HSE06 single point, 3 runs (168 atoms): 560 to 1,955 s each on 16 vCPUs (AMD EPYC, Intel Xeon)."]}